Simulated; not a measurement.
{"formula": "Ga2Se3", "space_group": "Cc", "property": "a calculation that gave no result", "of": {"calculation": "a search for hops in a learned potential", "settings": {"ion": "Se", "by": "vacancy"}}, "method": {"name": "a search for hops in a learned potential, for the crystal as relaxed in r²SCAN", "program": "UPET 0.3.1, and our DFT code"}, "notes": ["The remaining notes are on the crystal's structure and ground state.", "The gap in r²SCAN is typically 20 to 30% too narrow, by our tests."], "caution": "The crystal's structure or ground state is in some doubt; see the notes after the results.", "structure": {"cell": {"a": 6.727, "b": 11.829, "c": 6.696, "beta": 108.6}, "sites": [["Ga", "4a", 0, 0.085, 0], ["Ga", "4a", 0.032, 0.2514, 0.5036], ["Se", "4a", 0.1342, 0.4146, 0.3631], ["Se", "4a", 0.145, 0.2565, 0.8898], ["Se", "4a", 0.1617, 0.0782, 0.3849]], "relaxed_in": "r²SCAN", "starting_structure": "a measured one from the Crystallography Open Database"}, "ground_state": {"method": "r²SCAN", "program": "our DFT code", "energy_above_hull_meV_per_atom": 0, "magnetic_order": "none"}, "notes_on_the_results": {"notes": ["No barrier is given for Se by vacancies, since the search in the learned potential failed to reach the saddle of a hop that may decide the barrier, and a second search, in PET-OMat, gave no sound path either. So DFT had no sound path to calculate. The search ran in the learned potential PET-MAD, in a supercell of 50 atoms that repeats every 10.9 Å, with the crystal's lattice held. The vacancy and its saddles were then relaxed again in a cell of 300 atoms (20.4 Å), whose energies are given. The potential has no notion of charge. The vacancy is lowest at Se1. It is 1.08 eV higher at Se3 and 1.17 eV higher at Se2. Energies are counted from the vacancy's lowest form. The vacancy's lowest hops are one from Se1 to Se2, of 3.97 Å, with its saddle at 1.89 eV; one from Se1 to Se3, of 3.98 Å along b, at 1.92 eV; one from Se1 to Se2, of 3.94 Å, at 2.07 eV (2.55 in the smaller cell); one from Se1 to Se1, of 3.91 Å in the bc plane, at 2.48 eV; one from Se3 to Se3, of 3.83 Å in the bc plane, at 2.62 eV. Of 26 candidate hops, 10 were followed to a saddle. As the potential relaxes them, without DFT, the hops that it followed to a saddle cross the crystal along [1 0 −1] at 2.07 eV, which fails a check and may be far off. That figure doesn't count as a value. Halfway along, and roughly relaxed by the potential in the smaller cell, one hop whose saddle wasn't reached lies at 2.45 eV. The search broke down there, so that is no result. Its band had its highest image at 2.11 eV when given up, which is no result either. The search was then repeated with PET-OMat as the potential. As the potential relaxes them, without DFT, the hops that it followed to a saddle cross the crystal along [101] at 1.55 eV, which fails a check and may be far off. That figure doesn't count as a value. Halfway along, and roughly relaxed by the potential in the smaller cell, one hop whose saddle wasn't reached lies at 1.91 eV. The search broke down there, so that is no result. Its band had its highest image at 4.92 eV when given up, which is no result either. Every barrier, place, length and energy here, but the perfect crystal's, comes from structures that the learned potential relaxed and DFT didn't. Fixed settings of the search for hops, unless a run says otherwise: BFGS relaxes the defect's forms to 0.015 eV/Å or for 150 steps, whichever comes first. Each hop is first relaxed halfway along, in up to 5 of the roomiest ways past the atoms in between. Only hops that may bear on a barrier, and a few more, get a band, by one of those ways. Another way gets one only if its middle lies below that band's top, so a lower way can be missed. A band starts with 5 to 9 images between its ends, and has springs of 1 eV/Å² and the improved tangent. FIRE moves it to 0.3 eV/Å or for 25 steps, and then, with its top image climbing and looser limits for the others, to 0.04 eV/Å or for 80 steps. A band that passes a resting place is split there. A top image that hasn't settled is then moved on its own, by BFGS. A hop is given up if its ends relax to other places, if over 0.12 eV/Å is left on its top image, or if an atom jumps over 2.2 Å between images. In a larger cell BFGS relaxes each form and saddle to 0.01 eV/Å or for 110 steps, with a saddle kept from moving along its band. Any band still running 120 minutes into the search is stopped, and so is any relaxation at 180 minutes. Within one search, any second potential only recalculates the energies, with no atom moved, and its figures aren't given here.", "The remaining notes are on the crystal's structure and ground state.", "Only estimates put some other structures of this formula higher, so one may still be lower. They rest partly on a stored DFT result in VASP's r²SCAN, shifted by a fit to the scale of our DFT code's r²SCAN, and partly on a structure that a learned potential relaxed, and DFT didn't."]}, "run_times": {"this_calculation": ["The learned potential PET-MAD, relaxations and nudged elastic bands for a vacancy's hops, then single points of the smaller cell in PET-OMat (49 atoms, at least 10 paths, minima and saddles relaxed again with 299 atoms): 28 min on 16 vCPUs (AMD EPYC).", "The learned potential PET-OMat, relaxations and nudged elastic bands for a vacancy's hops, then single points of the smaller cell in PET-MAD (49 atoms, at least 10 paths, minima and saddles relaxed again with 299 atoms): 30 min on 16 vCPUs (AMD EPYC).", "Together these used 16 vCPU-hours."]}}